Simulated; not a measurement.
{"formula": "LiAgCu2Br4", "space_group": "I-42m", "property": "effective masses", "method": {"name": "r²SCAN+rVV10 without spin–orbit coupling or phonons, as the bare bands' conductivity masses, averaged over each edge's carriers at 300 K", "program": "The DFT code and BoltzTraP2 26.3.1"}, "notes": ["A carrier's mass is the harmonic mean over directions.", "The distance to the next band is the least at one k-point, among the states within 0.1 eV of the edge.", "Spin–orbit coupling splits a degenerate valence top, and can make the holes' density-of-states mass lighter.", "The remaining notes are on the crystal's structure and ground state.", "r²SCAN binds monovalent Cu in halides too weakly against divalent Cu and the metal, by 0.3 to 0.5 eV for each Cu atom in our tests against measurement. So it makes the real CuCl, CuBr and CuI unstable, and halides with less Cu too stable.", "r²SCAN+rVV10 puts Cu's and Ag's filled d levels too high, so such a compound's gap is typically 1 to 2 eV too narrow, and can close."], "caution": "Some of these results are doubtful; see the notes after them.", "structure": {"cell": {"a": 5.769, "c": 11.7}, "sites": [["Li", "2a", 0, 0, 0], ["Ag", "2b", 0, 0, 0.5], ["Cu", "4d", 0, 0.5, 0.25], ["Br", "8i", 0.2359, 0.2359, 0.1353]], "relaxed_in": "r²SCAN+rVV10", "starting_structure": "a calculated one from the Alexandria database"}, "values": {"electron_mass_mₑ": 0.28, "electron_masses_by_direction_mₑ": {"in the ab plane": 0.28, "along c": 0.29}, "electron_density_of_states_mass_mₑ": 0.27, "effective_density_of_conduction_states_at_300_K_per_cm3": 3.6e+18, "conduction_bottom_at": "Γ", "distance_to_the_next_conduction_band_eV": 2.17, "hole_mass_mₑ": 2.1, "hole_masses_by_direction_mₑ": {"in the ab plane": 1.8, "along c": 2.8}, "hole_density_of_states_mass_mₑ": 4.4, "effective_density_of_valence_states_at_300_K_per_cm3": 2.3e+20, "valence_top_at": "Γ", "distance_to_the_next_valence_band_eV": 0.0}, "ground_state": {"method": "r²SCAN+rVV10", "program": "dft", "energy_above_hull_meV_per_atom": 57, "magnetic_order": "none"}, "notes_on_the_results": {"notes": ["Two bands meet at the valence top, to within 5 meV.", "The gap of these bands, 1.39 eV, is well under HSE06's with spin–orbit coupling, 2.71, so a light band's mass is probably too light."], "on_the_method": {"known_error": "These bands' gap is far from HSE06's, which our tests don't cover, and a light band's mass can then be off by a factor of two or more."}}, "run_times": {"this_property": ["r²SCAN+rVV10 single point with band energies, 2 runs (8 atoms, 75 k-points): 17 s (bands at 57 k-points) and 19 s (bands at 30 k-points) on 4 vCPUs (Intel Xeon).", "r²SCAN+rVV10 single point with band energies, 4 runs (8 atoms, 75 k-points): from 11 s (bands at 320 k-points) to 28 s (bands at 154 k-points) on 16 vCPUs (Intel Xeon), summing to 76 s.", "BoltzTraP2, band interpolation and Boltzmann transport (8 atoms, 5 bands, 472 irreducible k-points): 16 s on 4 vCPUs (AMD EPYC).", "Together these used 24 vCPU-minutes."]}}